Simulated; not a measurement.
{"formula": "Sr2MnMoO6", "space_group": "P2_1/c", "property": "magnetic ordering temperature, exchange couplings and magnons", "method": {"name": "r²SCAN+U (U = 1.7 eV on Mn and 2.7 eV on Mo) fit to collinear orders' energies, with a classical Monte Carlo", "program": "The DFT code and UppASD 6.0.2", "known_error": "On oxides and fluorides with a U it was mostly too low, and came within a quarter of the measured ordering temperature for 7 of 9 in our first test but only 1 of 11 in a second, where it gave 0.1 to 2 times the measured one, and it was far too high for a ferromagnetic iodide."}, "notes": ["These values belong to the calculated collinear order, which may well not be the real one, and another order would have others.", "The couplings are from the energies of collinear orders, with the relaxed crystal held. 17 runs were made, in cells of up to 40 atoms. The k-meshes have 16 to 36 points.", "The model leaves out anisotropy, which can hold a collinear order against a small gain.", "The Curie–Weiss temperature is much rougher than an ordering temperature, and can have the wrong sign where couplings compete.", "A coupling's neighbours are the number of such pairs that an atom of its first site has, on average.", "With the same couplings, quantum spins S would have mean-field and Curie–Weiss temperatures (S + 1)/S times as large as these classical ones.", "With a U the couplings and magnons may still be too strong. Classical spins order too low, which can hide that in the temperature.", "The remaining notes are on the crystal's structure and ground state.", "In our tests on oxides of divalent Mn or Ni, the gap in r²SCAN with a U was mostly too narrow, by up to 1.8 eV.", "r²SCAN+U can choose the wrong magnetic order, or give one to a crystal that really has none."], "caution": "Some of these results are doubtful; see the notes after them.", "values": {"neel_temperature_K": null, "mean_field_temperature_K": null, "curie_weiss_temperature_K": -87, "model_keeps_the_order": false, "magnon_bandwidth_meV": null, "mean_spins_with_what_they_induce_μB": {"Mn": 5.0}, "chief_couplings": [{"pair": "Mn–Mn", "distance_Å": 5.66, "neighbours": 12, "spins": "half opposed", "J_meV": -1.31}, {"pair": "Mn–Mn", "distance_Å": 8.0, "neighbours": 2, "spins": "opposed", "J_meV": -1.08}, {"pair": "Mn–Mn", "distance_Å": 8.02, "neighbours": 2, "spins": "opposed", "J_meV": -2.33}]}, "structure": {"cell": {"a": 5.662, "b": 5.676, "c": 9.788, "beta": 125.23}, "sites": [["Sr", "4e", 0.2542, 0.0281, 0.7495], ["Mn", "2a", 0, 0, 0], ["Mo", "2d", 0.5, 0, 0.5], ["O", "4e", 0.2011, 0.0127, 0.2642], ["O", "4e", 0.2655, 0.7046, 0.0321], ["O", "4e", 0.3317, 0.2316, 0.0339]], "relaxed_in": "r²SCAN+U (U = 1.7 eV on Mn and 2.7 eV on Mo)", "starting_structure": "a measured one from the Crystallography Open Database"}, "measured": ["The measured magnetic order of its Mn atoms is antiferromagnetic (quoted by Park et al., Journal of Magnetics, 2007).", "A real order can be non-collinear, or repeat over a longer distance than any of the few arrangements that are calculated."], "ground_state": {"method": "r²SCAN+U", "program": "dft", "energy_above_hull_meV_per_atom": 0, "magnetic_order": "antiferromagnetic"}, "notes_on_the_results": {"notes": ["They are fitted to E = −Σ J e·e over pairs of unit vectors, so a positive J favours parallel spins. There are 6 couplings, out to 8.0 Å, which take in those of longer bonds. The fit misses the energies by 0.18 meV per spin, where those energies span 15 meV per spin. So large a misfit could hide weak couplings that matter, so the results are rough.", "All of one atom's couplings add up to: Mn +6.52 meV. In such a sum each counts as positive where it favours this order. In the model, parallel spins lie 15 meV per spin above this order, with the structure held.", "Cooled in UppASD, the model ends in a spiral or canted state, 0.53 meV per spin below this order. That gain is 14.1% of the cooled state's energy. In that state the Mn–Mn pairs at 5.66 Å that are parallel in this order have a mean cosine of −0.17, and the Mn–Mn pairs at 5.66 Å that are opposed in this order have a mean cosine of 0.00.", "In a classical Monte Carlo (UppASD) the cooled state orders at 14 K, against 29 K in mean field. Since that state isn't the collinear order that was calculated, neither of its temperatures is given as a value."]}, "run_times": {"this_property": ["r²SCAN+U single point, 16 runs (spin-polarised): from 10 s (20 atoms, 36 k-points) to 53 s (40 atoms, 16 k-points) on 16 vCPUs, summing to 7.3 min.", "r²SCAN+U single point (20 atoms, 36 k-points, spin-polarised): 24 s on 4 vCPUs (AMD EPYC).", "UppASD, classical Heisenberg Monte Carlo temperature scan with the model's ground state (4 spins and 32 couplings per cell, supercells of some thousands of spins): 35 s on 16 vCPUs (AMD EPYC).", "Together these used 2.1 vCPU-hours."]}}